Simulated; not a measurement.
{"formula": "NaGaSi3O8", "space_group": "P-1", "property": "orbital make-up of the electronic states", "method": {"name": "r²SCAN, with Löwdin's projections of the states", "program": "our DFT code", "known_error": "In our tests on 61 crystals, our DFT code and VASP agreed within 0.05 eV on a centre and 1 point on a share nine times in ten, but another choice of orbitals often changes a share by 10 to 60% of itself, and typically moves a centre by 0.1 eV, or by 0.3 for an early metal's d and 0.7 for a metal's p."}, "notes": ["Our DFT code projects the states on free atoms' orbitals, made orthogonal by Löwdin's method, and our own script averages over energy, so counts and shares are approximate.", "A shell's centre is the mean energy of the middle 80% of its filled states, over all its element's atoms, and its marks are the means around their 10% and 90% points. Its count includes its share of the bonds, so a formally empty shell has one too.", "What a shell has below the lowest energy that is counted, as in the 2s bands of N, O and F, is left out, so its count can be short.", "Energies are from the valence-band top, and states are counted down to −12 eV, or −17 for Ga 4s. A shell may have gaps between its marks, so its centre is a mean and needn't be a level. Weight in a distant band can pull a mark far out, and the centre too.", "The shares of the highest filled and the lowest empty state are means over any states that are degenerate with them. Those within 0.3 eV can differ, since a flatter band nearby can outweigh that state.", "The remaining notes are on the crystal's structure and ground state.", "The gap in r²SCAN is typically 20 to 30% too narrow, by our tests."], "caution": "Some of these results are doubtful; see the notes after them.", "values": {"filled_shells": {"Ga 4s": {"electrons_per_atom": 0.5, "centre_eV": -5.86, "lower_mark_eV": -7.3, "upper_mark_eV": -3.6}, "Ga 4p": {"electrons_per_atom": 0.8, "centre_eV": -3.42, "lower_mark_eV": -4.9, "upper_mark_eV": -1.5}, "Si 3p": {"electrons_per_atom": 0.9, "centre_eV": -4.39, "lower_mark_eV": -6.9, "upper_mark_eV": -1.8}, "O 2p": {"electrons_per_atom": 5.1, "centre_eV": -2.5, "lower_mark_eV": -6.3, "upper_mark_eV": -0.5}}, "shares_within_0.3_eV_of_the_valence_band_top_percent": {"O 2p": 98, "the rest": 1}, "shares_within_0.3_eV_of_the_conduction_band_bottom_percent": {"Ga 4s": 17, "O 2p": 5, "Ga 4p": 2, "Si 3p": 1, "the rest": 75}, "shares_of_the_highest_filled_state_percent": {"O 2p": 98, "the rest": 1}, "shares_of_the_lowest_empty_state_percent": {"Ga 4s": 16, "O 2p": 3, "Ga 4p": 1, "the rest": 79}}, "structure": {"cell": {"a": 7.222, "b": 7.425, "c": 7.787, "alpha": 115.39, "beta": 107.29, "gamma": 100.45}, "sites": [["Na", "2i", 0.1463, 0.2767, 0.249], ["Ga", "2i", 0.2043, 0.8406, 0.18], ["Si", "2i", 0.2424, 0.1797, 0.823], ["Si", "2i", 0.3098, 0.5833, 0.8016], ["Si", "2i", 0.3606, 0.7904, 0.5565], ["O", "2i", 0.0428, 0.1135, 0.8648], ["O", "2i", 0.181, 0.7085, 0.9113], ["O", "2i", 0.2247, 0.3322, 0.7243], ["O", "2i", 0.2666, 0.9702, 0.6609], ["O", "2i", 0.2654, 0.6896, 0.3063], ["O", "2i", 0.2792, 0.5894, 0.5878], ["O", "2i", 0.3897, 0.1149, 0.3302], ["O", "2i", 0.444, 0.3093, 0.0469]], "relaxed_in": "r²SCAN", "starting_structure": "a calculated one from the Open Quantum Materials Database"}, "ground_state": {"method": "r²SCAN", "program": "our DFT code", "energy_above_hull_meV_per_atom": 1, "magnetic_order": "none"}, "notes_on_the_results": {"notes": ["The rest of the states lies in shells that aren't named, such as most elements' outer s, or in no orbital, as between the atoms. At the conduction-band bottom it is so large that the named shells are a poor description. Most metals' empty p shells aren't projected on, so their neighbours' counts and shares take in part of that weight."]}, "run_times": {"this_property": ["Our DFT code, r²SCAN single point with density of states (26 atoms, 4×4×4 k-mesh, 9×9×9 k-mesh for the density of states): 2.4 min on 16 vCPUs (Intel Xeon)."]}}